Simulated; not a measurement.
{"formula": "Nd2HfS5", "space_group": "Pnma", "property": "relaxed structure and formation energy", "method": {"name": "r²SCAN", "program": "our DFT code", "known_error": "On compounds of trivalent lanthanides with 4f in the core in our tests, it missed measured volumes by 1.5% and five formation enthalpies by 0.1 eV per atom on average. Its competing phases and elements may have used any of our builds. Put on one zero, their energies agreed within 0.13 meV per atom in nine of ten, but about one magnetic run in fifty ended in another state."}, "notes": ["A learned potential took the relaxation's first steps, and DFT finished it. No distortion of lower symmetry was looked for, except any that an order of spins or orbitals brings, so the crystal may be unstable against one.", "The values with spin–orbit coupling rest on a further run, with no atom moved. All the others leave it out.", "The hull is built from a list of measured and predicted phases of these elements, in the same method. Most of those were relaxed by a learned potential and then loosely by DFT, which in a few left the potential's cell as it was.", "A label such as S1 counts that element's sites, in the structure's order.", "Our list of phases has no other structure of this formula, so none was compared.", "Nd is calculated as trivalent, with its 4f electrons held in the core, so their moment and levels are left out. Its PAW file is pslibrary's, regenerated with an added f projector that was set by agreement with VASP.", "Holding 4f in the core leaves false steps in formation energy from one lanthanide to the next. The energy above the hull mostly cancels these steps. A frozen 4f shell overstates the lanthanides' contraction. In our r²SCAN tests against measured cells, insulators' volumes were typically 2% too large with Pr or Nd and 1 to 2% too small with Dy to Tm, against 0.5% too large with Y, La or Lu.", "The gap in r²SCAN is typically 20 to 30% too narrow, by our tests.", "Its values with spin–orbit coupling are our DFT code's without it, plus the changes that VASP finds in r²SCAN, since our DFT code can't add it with our PAW files that hold 4f electrons in the core."], "values": {"formation_energy_eV_per_atom": -2.196, "energy_above_hull_meV_per_atom": 0, "band_gap_eV": 1.35, "gap_is_direct": true, "least_direct_gap_eV": 1.35, "density_g_per_cm3": 6.08, "volume_Å3_per_atom": 21.43, "magnetic_order_without_4f_moments": "none", "formation_energy_with_spin_orbit_eV_per_atom": -2.188, "band_gap_with_spin_orbit_eV": 1.32, "least_direct_gap_with_spin_orbit_eV": 1.32, "dimensions_of_bonding": 3, "is_polar": false, "nearest_neighbours_Å": {"Hf–S": 2.54, "Nd–S": 2.9}, "neighbours": {"Nd": "9 S (8 at 2.90 to 3.04 and 1 at 3.74 Å)", "Hf": "7 S at 2.54 to 2.73 Å", "S1": "1 Hf at 2.58 Å and 4 Nd (2 at 2.90 and 2 at 2.93 Å)", "S2": "1 Hf at 2.65 Å and 4 Nd (2 at 2.94 and 2 at 3.04 Å)", "S3": "1 Hf at 2.73 Å and 4 Nd (2 at 2.90 and 2 at 2.91 Å)", "S4": "2 Hf at 2.54 and 2.68 Å (105° apart) and 3 Nd (1 at 2.95, 1 at 2.97 and 1 at 3.74 Å)"}, "shortest_distances_of_other_pairs_Å": {"Nd–Nd": 3.98}, "lowest_mixture_of_other_formulas": [{"formula": "Nd2S3", "space_group": "Pnma", "share_of_atoms": 0.625, "formation_energy_eV_per_atom": -2.39, "structure_is_from": "the Materials Project"}, {"formula": "HfS2", "space_group": "P-3m1", "share_of_atoms": 0.375, "formation_energy_eV_per_atom": -1.804, "structure_is_from": "the Materials Project"}], "energy_above_that_mixture_meV_per_atom": -26}, "structure": {"cell": {"a": 11.616, "b": 7.995, "c": 7.384}, "sites": [["Nd", "8d", 0.1756, 0.001, 0.0371], ["Hf", "4c", 0.4929, 0.25, 0.0725], ["S", "4c", 0.2053, 0.25, 0.3244], ["S", "4c", 0.3161, 0.25, 0.8457], ["S", "4c", 0.4951, 0.25, 0.4417], ["S", "8d", 0.0839, 0.0345, 0.6658]], "relaxed_in": "r²SCAN", "before_relaxation": {"source": "a calculated one from the Materials Project", "space_group": "Pnma", "cell": {"a": 11.573, "b": 7.996, "c": 7.368}, "sites": [["Nd", "8d", 0.1752, 0.0008, 0.0396], ["Hf", "4c", 0.4928, 0.25, 0.0724], ["S", "4c", 0.2055, 0.25, 0.3267], ["S", "4c", 0.3156, 0.25, 0.8474], ["S", "4c", 0.4951, 0.25, 0.4416], ["S", "8d", 0.0826, 0.0344, 0.667]]}}, "notes_on_the_results": {"notes": ["Through its 9 S, Nd shares faces with 5 Nd and 1 Hf, edges with 4 Hf, and corners with 8 Nd and 1 Hf. Through its 7 S, Hf shares faces with 2 Nd, edges with 8 Nd and 2 Hf, and corners with 2 Nd.", "The formation energy is relative to double hcp Nd, hcp Hf and orthorhombic S₈.", "The relaxed crystal is itself among the listed phases, one from the Materials Project, and the Materials Project or the COD lists a sample in its space group.", "No moments survive from a start with parallel spins.", "The band gap is direct, at Γ.", "In VASP's r²SCAN, the gap with spin–orbit coupling is 1.32 eV, against 1.35 eV without it."]}, "run_times": {"relaxation_and_ground_state": ["The learned potential PET-OMat, first guess at the structure, which DFT may not use (32 atoms): 9 s on 4 vCPUs (AMD EPYC).", "Our DFT code, r²SCAN single point, 2 runs (32 atoms): 23 s (18 k-points, spin-polarised) and 26 s (72 k-points) on 16 vCPUs (AMD EPYC).", "Our DFT code, r²SCAN relaxation (32 atoms, 18 k-points, 7 steps): 33 s on 16 vCPUs (AMD EPYC).", "Our DFT code, r²SCAN single point with band energies (32 atoms, 18 k-points, bands at 40 k-points): 28 s on 16 vCPUs (AMD EPYC).", "Our DFT code, r²SCAN single point with band energies (32 atoms, 18 k-points, bands at 4 k-points): 43 s on 4 vCPUs (AMD EPYC)."]}}